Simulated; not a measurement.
{"formula": "Na2PdNpO6", "space_group": "R-3", "property": "relaxed structure and formation energy", "method": {"name": "r²SCAN", "program": "dft", "known_error": "On compounds of Pa to Cm in our tests, with or without rVV10, it missed over 50 measured formation enthalpies by 0.07 to 0.08 eV per atom and 147 volumes by 2.2% on average."}, "notes": ["A learned potential took the relaxation's first steps, and DFT finished it. No distortion of lower symmetry was looked for, except any that an order of spins or orbitals brings, so the crystal may be unstable against one.", "The values with spin–orbit coupling rest on a further run, with no atom moved and the spins started along c. All the others leave it out. With Pa to Cm we haven't tested the coupling's effect on the formation energy against measurement, and it can differ much between functionals and between programs.", "The hull is built from a list of measured and predicted phases of these elements, in the same method. Most of those were relaxed by a learned potential and then loosely by DFT, which in a few left the potential's cell as it was.", "In our tests the cohesive energies of 22 transition metals missed by 0.4 eV per atom on average, and a compound carries its elements' errors in proportion.", "In our tests the cohesive energies of Th to Cm missed by up to 1 eV per atom.", "Through its 9 O, Na shares faces with 1 Pd and 1 Np, edges with 6 Na, 3 Pd and 3 Np, and corners with 6 Na. Through its 6 O, Pd shares faces with 2 Na, edges with 6 Na, and corners with 6 Np. Through its 6 O, Np shares faces with 2 Na, edges with 6 Na, and corners with 6 Pd.", "The formation energy is relative to bcc Na, fcc Pd (ferromagnetic in r²SCAN, unlike the real metal; the moments lower that metal by about 10 meV per Pd atom), α-Np and O₂ molecules.", "Our list of phases has no other structure of this formula, so none was compared.", "A partly filled 5f shell has several states in r²SCAN, and a calculation can end in one that is up to 0.1 eV per atom above the lowest, with another gap and another ranking of the magnetic orders.", "The moments on neptunium are the spins alone, without the orbital moment, which opposes the spin and is usually as large or larger. The real moments on neptunium, and their order, may be quite different, or they may vanish.", "Neptunium has no stable isotope, so this crystal is radioactive.", "Its gap is called direct or indirect in the zone of the magnetic cell, which is twice as large as the crystal's primitive cell and folds its bands. r²SCAN puts the filled 5f levels of neptunium too high and the empty ones too low, so the real gap may be much wider than r²SCAN's, as it was by 1.5 to 2 eV in our tests of three dioxides.", "r²SCAN can choose the wrong magnetic order, or give one to a crystal that really has none."], "values": {"formation_energy_eV_per_atom": -1.977, "energy_above_hull_meV_per_atom": 45, "cohesive_energy_eV_per_atom": 4.74, "band_gap_eV": 1.31, "gap_is_direct": true, "least_direct_gap_eV": 1.31, "density_g_per_cm3": 6.6, "volume_Å3_per_atom": 12.22, "magnetic_order": "antiferromagnetic", "kind_of_order_is_decided_in_this_method": true, "net_moment_μB_per_formula_unit": 0.0, "formation_energy_with_spin_orbit_eV_per_atom": -2.012, "band_gap_with_spin_orbit_eV": 1.23, "dimensions_of_bonding": 3, "is_polar": false, "nearest_neighbours_Å": {"Pd–O": 1.99, "Np–O": 2.04, "Na–O": 2.35}, "neighbours": {"Na": "9 O (3 at 2.35, 3 at 2.81 and 3 at 2.82 Å) [3 more O at 3.22 Å]", "Pd": "6 O at 1.99 Å [PdO₆ octahedron]", "Np": "6 O at 2.04 Å [NpO₆ octahedron]", "O": "1 Pd at 1.99 Å, 1 Np at 2.04 Å and 3 Na (1 at 2.35, 1 at 2.81 and 1 at 2.82 Å)"}, "shortest_distances_of_other_pairs_Å": {"Na–Pd": 3.41, "Na–Np": 3.41, "Na–Na": 3.94, "Pd–Np": 3.94}, "lowest_mixture_of_other_formulas": [{"formula": "Na2NpO4", "space_group": "Pbam", "share_of_atoms": 0.467, "formation_energy_eV_per_atom": -2.678, "structure_is_by_analogy": true}, {"formula": "NaPd3O6", "space_group": "P2/m", "share_of_atoms": 0.333, "formation_energy_eV_per_atom": -0.752, "structure_is_from": "our own calculations"}, {"formula": "Na2Np2O7", "space_group": "C2/m", "share_of_atoms": 0.183, "formation_energy_eV_per_atom": -2.841, "structure_is_by_analogy": true}, {"formula": "O2", "space_group": "C2/m", "share_of_atoms": 0.017, "formation_energy_eV_per_atom": -0.028, "structure_is_from": "the Materials Project"}], "energy_above_that_mixture_meV_per_atom": 45}, "structure": {"cell": {"a": 5.57, "c": 13.642}, "sites": [["Na", "6c", 0, 0, 0.25], ["Pd", "3a", 0, 0, 0], ["Np", "3b", 0, 0, 0.5], ["O", "18f", 0.0042, 0.4247, 0.7486]], "relaxed_in": "r²SCAN", "before_relaxation": {"source": "a calculated one from the Alexandria database", "space_group": "R-3", "cell": {"a": 5.642, "c": 13.824}, "sites": [["Na", "6c", 0, 0, 0.2494], ["Pd", "3a", 0, 0, 0], ["Np", "3b", 0, 0, 0.5], ["O", "18f", 0.0021, 0.4252, 0.7495]]}}, "run_times": {"relaxation_and_ground_state": ["The learned potential PET-OMat, first guess at the structure, which DFT may not use (10 atoms): 12 s on 4 vCPUs (AMD EPYC).", "r²SCAN single point, 5 runs: from 6 s (10 atoms, 4×4×4 k-mesh, light settings) to 41 s (10 atoms, 7×7×7 k-mesh, spin-polarised) on 4 vCPUs (Intel Xeon), summing to 1.7 min.", "r²SCAN single point, 8 runs (spin-polarised): from 7 s (20 atoms, 32 k-points, light settings) to 2.0 min (20 atoms, 200 k-points) on 16 vCPUs (Intel Xeon), summing to 3.9 min.", "r²SCAN relaxation (10 atoms, 4×4×4 k-mesh, spin-polarised, 6 steps): 52 s on 4 vCPUs (Intel Xeon).", "r²SCAN single point with band energies, 3 runs (20 atoms, spin-polarised): from 22 s (24 k-points, bands at 13 k-points) to 2.5 min (200 k-points, bands at 155 k-points) on 16 vCPUs (Intel Xeon), summing to 5.2 min.", "r²SCAN+SOC single point with band energies (20 atoms, 24 k-points, bands at 13 k-points): 2.2 min on 16 vCPUs (Intel Xeon).", "Together these used 3.2 vCPU-hours."]}}